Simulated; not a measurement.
{"formula": "LiBa4Ta3O12", "space_group": "P6_3mc", "property": "relaxed structure and ground state", "method": {"name": "revPBE+D3", "program": "dft", "in_general": "The crystal is relaxed with density functional theory in a plane-wave PAW code, using revPBE+D3, with spin. That is revPBE, a GGA functional, with the D3(BJ) correction for dispersion forces. DFT starts from a learned potential's guess (PET-MAD or PET-OMat) where that lies near the starting structure, and from the starting structure too where the guess goes far. A few collinear magnetic orders are tried wherever a moment survives, and the relaxation keeps the starting symmetry unless such an order lowers it. All this is at 0 K, for perfectly ordered crystals, without zero-point energy, spin–orbit coupling or a Hubbard U."}, "values": {"volume_Å3_per_atom": 13.96, "density_g_per_cm3": 7.68, "formation_energy_eV_per_atom": -2.962, "band_gap_eV": 3.26, "least_direct_gap_eV": 3.26, "magnetic_order": "none"}, "structure": {"cell": {"a": 5.803, "c": 19.15}, "sites": [["Li", "2a", 0, 0, 0.0234], ["Ba", "2a", 0, 0, 0.1862], ["Ba", "2b", "1/3", "2/3", 0.0447], ["Ba", "2b", "1/3", "2/3", 0.4418], ["Ba", "2b", "1/3", "2/3", 0.8204], ["Ta", "2a", 0, 0, 0.3802], ["Ta", "2b", "1/3", "2/3", 0.25], ["Ta", "2b", "1/3", "2/3", 0.6229], ["O", "6c", 0.1689, 0.8311, 0.3108], ["O", "6c", 0.1725, 0.8275, 0.5709], ["O", "6c", 0.16, 0.84, 0.9326], ["O", "6c", 0.499, 0.501, 0.1926]], "relaxed_in": "revPBE+D3", "starting_structure": "a measured one from the Crystallography Open Database", "before_relaxation": {"space_group": "P6_3mc", "cell": {"a": 5.802, "c": 19.085}, "sites": [["Li", "2a", 0, 0, 0], ["Ba", "2a", 0, 0, 0.1875], ["Ba", "2b", "1/3", "2/3", 0.0625], ["Ba", "2b", "1/3", "2/3", 0.4375], ["Ba", "2b", "1/3", "2/3", 0.8125], ["Ta", "2a", 0, 0, 0.375], ["Ta", "2b", "1/3", "2/3", 0.25], ["Ta", "2b", "1/3", "2/3", 0.625], ["O", "6c", 0.1667, 0.8333, 0.3125], ["O", "6c", 0.1667, 0.8333, 0.5625], ["O", "6c", 0.1667, 0.8333, 0.9375], ["O", "6c", 0.5, 0.5, 0.1875]]}}, "measured": ["The calculation began from the structure of COD 1528754 (Negas et al., Journal of Solid State Chemistry, 1973)."], "notes_on_the_results": {"notes": ["Relaxed LiBa₄Ta₃O₁₂: space group P6_3mc, 40 atoms in the primitive cell, 13.96 Å³ per atom, 7.68 g/cm³", "Neighbours: Li has 6 O (3 at 1.96 and 3 at 2.37 Å) [LiO₆ octahedron, uneven bonds, angles 72 to 100°]. Ba1 and Ba4 have 12 O at 2.77 to 2.97 Å [BaO₁₂ cuboctahedron]. Ba2 has 12 O (3 at 2.76, 6 at 2.95 and 3 at 3.29 Å) [BaO₁₂ cuboctahedron]. Ba3 has 12 O (6 at 2.91, 3 at 2.95 and 3 at 3.00 Å) [BaO₁₂ anticuboctahedron]. Ta1 and Ta3 have 6 O (3 at 1.89 to 1.90 and 3 at 2.15 to 2.16 Å) [TaO₆ octahedron, uneven bonds, angles 86 to 95°]. Ta2 has 6 O (3 at 2.00 and 3 at 2.02 Å) [TaO₆ octahedron]. O1 and O4 have 2 Ta at 2.00 to 2.16 Å (175 to 177° apart) and 4 Ba at 2.90 to 3.29 Å. O2 has 1 Ta at 1.90 Å, 1 Li at 1.96 Å and 4 Ba (1 at 2.81 and 3 at 2.95 Å). O3 has 1 Ta at 1.89 Å, 1 Li at 2.37 Å and 4 Ba (1 at 2.76, 1 at 2.77 and 2 at 2.91 Å). The shortest Li–Ta distance is 2.74 Å, Li–Ba 3.12 Å, Ba–Ta 3.47 Å and Ba–Ba 3.89 Å.", "DFT ends in this structure both from the starting structure and from a learned potential's guess.", "Formation energy: −2.962 eV per atom, from bcc Li (space group Im-3m), bcc Ba (space group Im-3m), bcc Ta (space group Im-3m) and O₂ molecules.", "Magnetism: no moments survive from a start with parallel spins.", "Band gap (revPBE+D3): 3.26 eV, direct, at Γ."]}, "run_times": {"this_calculation": ["The learned potential PET-MAD, first guess at the structure, which DFT may not use (40 atoms): 11 s on 4 vCPUs (Intel Xeon).", "revPBE+D3 single point, 3 runs (40 atoms): from 34 s (32 k-points, spin-polarised) to 2.2 min (98 k-points) on 4 vCPUs (AMD EPYC), summing to 3.4 min.", "revPBE+D3 relaxation (40 atoms, 32 k-points, 7 steps): 19 s on 16 vCPUs (AMD EPYC).", "revPBE+D3 relaxation (40 atoms, 16 k-points, 9 steps): 24 s on 4 vCPUs (AMD EPYC).", "revPBE+D3 single point with band energies (40 atoms, 32 k-points, bands at 40 k-points): 21 s on 16 vCPUs (AMD EPYC).", "revPBE+D3 single point with band energies (40 atoms, 32 k-points, bands at 4 k-points): 49 s on 4 vCPUs (AMD EPYC).", "s-dftd3, D3 dispersion energies at several volumes (40 atoms): 1 s on 4 vCPUs (Intel Xeon).", "Together these used 30 vCPU-minutes."]}}